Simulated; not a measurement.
{"formula": "Rb2U2HfTe6", "space_group": "C2/m", "property": "band gap", "method": {"name": "HSE06, without phonons or spin–orbit coupling", "program": "dft", "known_error": "We have no test on such magnets, and in our tests on four magnetic dioxides of actinides HSE06 missed the measured gap by 0.3 eV on average."}, "notes": ["The least direct gap is taken within one spin.", "HSE06 with spin–orbit coupling isn't set up here for magnets.", "Spin–orbit coupling, which is left out, splits a partly filled f shell, and may change this gap markedly.", "Coordinates of k are in the reciprocal axes of the conventional cell.", "The remaining notes are on the crystal's structure and ground state.", "A partly filled 5f shell has several states in r²SCAN, and a calculation can end in one that is up to 0.1 eV per atom above the lowest, with another gap and another ranking of the magnetic orders. In our tests, r²SCAN's volumes for metals with moments on uranium ran from 4% too small to 7% too large.", "DFT can miss strong correlation in the 5f bands of uranium, so the real states at the Fermi level may be quite different.", "r²SCAN+rVV10 can give a metal moments that are too large, or that the real one lacks, and can choose the wrong order."], "caution": "The crystal's structure or ground state is in some doubt; see the notes after the results.", "values": {"band_gap_eV": 0.56, "gap_type": "indirect", "valence_top_at": "Γ", "conduction_bottom_at": "zone-boundary point k = (0, 1, 0)", "least_direct_gap_eV": 0.82, "least_direct_gap_at": "zone-boundary point k = (0, 1, 0)", "band_gap_with_spin_orbit_eV": null}, "structure": {"cell": {"a": 7.626, "b": 13.116, "c": 9.021, "beta": 107.32}, "sites": [["Rb", "4g", 0, 0.1738, 0], ["U", "4h", 0, 0.3322, 0.5], ["Hf", "2c", 0, 0, 0.5], ["Te", "4i", 0.2415, 0, 0.3006], ["Te", "8j", 0.2286, 0.1539, 0.702]], "relaxed_in": "r²SCAN+rVV10", "starting_structure": "a calculated one from the Alexandria database"}, "ground_state": {"method": "r²SCAN+rVV10", "program": "dft", "energy_above_hull_meV_per_atom": 30, "band_gap_eV": 0.0, "band_gap_with_spin_orbit_eV": 0.0, "magnetic_order": "ferromagnetic", "kind_of_order_is_decided_in_this_method": false}, "notes_on_the_results": {"notes": ["Both edges belong to the majority spin.", "The structure was relaxed as a metal's, since r²SCAN+rVV10 leaves it no gap.", "The remaining notes are on the crystal's structure and ground state.", "The ground state's moments on uranium are the spins alone, without the orbital moments that spin–orbit coupling brings. The real moments on uranium, and their order, may be quite different, and in many such metals they vanish.", "The magnetic order is undecided, since an order that lay near or below parallel spins in rougher runs has no final run on this structure.", "The ground state's bands, in r²SCAN+rVV10, touch or overlap only slightly, and that functional can close a real gap.", "Spin–orbit coupling takes the ground state's density of states at the Fermi level from 0.05 to 0.13 per eV per atom."]}, "run_times": {"this_property": ["HSE06 single point with band energies, 3 runs (11 atoms, 48 k-points, spin-polarised): from 31 min to 90 min (both of those: bands at 7 k-points) on 32 vCPUs (Intel Xeon), summing to 3.4 h.", "PBEsol+U single point, 2 runs (11 atoms, 8 k-points, spin-polarised): 26 s to 6.3 min each on 4 vCPUs (Intel Xeon).", "PBEsol+U search for the lowest filling of the orbitals (11 atoms, 8 k-points, spin-polarised, light settings): 4.7 min on 4 vCPUs (Intel Xeon).", "Together these used 108 vCPU-hours."]}}